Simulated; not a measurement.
{"fragment": "Al(C2H5)2(acac)", "formula": "AlC9H17O2", "abbreviations": {"acac": "acetylacetonate, C5H7O2"}, "face": "θ-CuAl₂(101)", "about": "Part of a network of reactions for the thermal atomic layer deposition of CuAl2 on itself. The slab was cut from the crystal at rev-vdW-DF2's lattice (a = 6.044, c = 4.870 Å), and is 6.3 Å thick, with its lowest 42% of atoms held and Al and Cu outermost. In rev-vdW-DF2 its surface energy is 20% above that of the lowest face that was tried, (001), at chemical potentials midway between those of the film's equilibria with its two neighbouring solids. In rev-vdW-DF2's tests of this slab with Cl, CO and an adatom, a finer k-mesh than the energies' moved an energy of adsorption by up to 0.03 eV (2.5%), a wider cell (where the site was the same) by 0.01 eV (1.1%), and more held layers by 0.11 eV (10.4%), where the percentages are of those energies' mean size. By rev-vdW-DF2's static energies this ending would take up more Al even at the film's Al-poor limit, so a lone fragment here binds to a face that would probably be partly covered. The film is taken to be this form of the crystal, though it may grow in another, or be amorphous.", "method": "Plane-wave PAW DFT. rev-vdW-DF2 made the structures and vibrations, from starts that learned potentials proposed, and r²SCAN+rVV10, optB88-vdW and RPBE are single points on those structures. optB88-vdW is close kin to rev-vdW-DF2, so their agreement shows little, and RPBE has no dispersion, so it binds large fragments too weakly. A star marks what is adsorbed. Each fragment is alone in its cell on a clean face, where a film that grows is crowded and rough. Energies are electronic, with no zero-point energy unless they say so. The slab is Al64Cu32, with its lowest 40 atoms held, in a cell of 1.88 nm² by 25 Å, with a dipole correction. Its k-mesh is 2×2 shifted for structures and 2×2 shifted for energies, which are extrapolated from a Gaussian smearing of 0.2 eV. Each energy had a search for lower electronic states. rev-vdW-DF2's also tested for a magnet, and the other methods have spin only where it found one. Free molecules and solids were relaxed in rev-vdW-DF2 too, in cells and meshes of their own, and each method has one cutoff for them and the slab. Atoms count as bonded within 1.22 times the sum of their covalent radii plus 0.1 Å, and hollows of different stacking aren't told apart. Wavenumbers are with the slab held still, so by the reduced mass the stretch of a bond to one of its atoms is too low, by up to about half where that atom is much the lighter.", "search": "The learned potential PET-MAD relaxed 112 starts, which were made by docking it at random sites. It then tried 96 changes to the lowest. Another learned potential relaxed 144 more starts. DFT relaxed 4 of the proposed structures.", "known_errors": ["Against 9 binding energies of H, O and small molecules on Ru, Rh and Ir, derived from measurements, the mean absolute error was 0.33 eV (29% of the mean size) in rev-vdW-DF2, 0.49 (43%) in r²SCAN+rVV10, 0.33 (29%) in optB88-vdW and 0.29 (25%) in RPBE. In rev-vdW-DF2, all of them were too strong. RPBE's error is mostly that of NH₃ and two alkanes, which it binds too weakly or not at all. In rev-vdW-DF2, 7 differences between them of over 0.2 eV (0.61 on average) were 25% off, and 100% had the right sign. So rev-vdW-DF2 missed our pass mark (0.2 eV and 25%, with differences under 50% off and 85% right in sign). Trends between faces are barely tested. No measured case had a halogen, a precursor or a large ligand, or was on Mo or a compound.", "In all 26 whole reactions that were checked against tabulated enthalpies (of metal halides, carbonyls and RuO₄), all four methods put the way from the gaseous precursor to the film too far uphill, by a mean 1.6 to 1.9 eV a molecule (47% to 57% of the mean size). Their spread doesn't show this error, and how it's shared among the steps is unknown.", "A random 75 early fragments were searched again, about three times as hard and from another seed. In rev-vdW-DF2 that found a state over 0.1 eV lower (3% of a mean formation energy) in 6 of them, by at most 0.8 eV. The larger ones among them had had about 50 to 65 starts on PET-MAD, where later ones have 112."], "first_starts_that_became_something_else_on_PET-MAD": {"Al(C2H5)(acac)* + C2H5*": 18}, "adsorption_energy_eV": {"reaction": "Al(C2H5)2(acac)(g) → Al(C2H5)2(acac)*", "rev-vdW-DF2": -1.23, "r²SCAN+rVV10": -1.38, "optB88-vdW": -1.39, "RPBE": 0.7, "range": "2.09 eV, 178% of their mean size (0.16 eV without RPBE)", "signs": "differ, but only by RPBE's"}, "formation_energy_eV": {"reaction": "Al(solid) + 9 CH4(g) + 2 H2O(g) → Al(C2H5)2(acac)* + 11.5 H2(g)", "rev-vdW-DF2": 5.0, "r²SCAN+rVV10": 5.76, "optB88-vdW": 4.45, "RPBE": 8.42, "range": "3.97 eV, 67% of their mean size (1.31 eV without RPBE)", "signs": "agree"}, "desorption": {"about": "Whole, by detailed balance with an ideal gas, assuming that every collision sticks with no barrier, on 15 sites a nm². It may react sooner. The adsorbate's atoms vibrate harmonically on a rigid slab, with imaginary modes and those under 50 cm⁻¹ raised to that, which understates the entropy of what is loosely bound.", "°C": [200, 300, 400], "rev-vdW-DF2_zero_point_change_on_adsorbing_eV": -0.01, "free_energy_of_adsorption_at_10_Pa_eV": {"rev-vdW-DF2": [0.35, 0.68, 1.01], "r²SCAN+rVV10": [0.2, 0.53, 0.86], "optB88-vdW": [0.2, 0.53, 0.86]}, "log10_rate_constant_per_s": {"rev-vdW-DF2": [7.5, 9.7, 11.3], "r²SCAN+rVV10": [5.9, 8.4, 10.2], "optB88-vdW": [5.9, 8.4, 10.1], "range": [1.6, 1.3, 1.2]}, "unbound_at_this_structure_or_too_weakly_bound_for_a_rate_in": ["RPBE"]}, "in_rev-vdW-DF2": {"bonded": "O to 1 Al (×2); C to 1 Cu", "bonds_to_the_slab_Å": {"O21–Al(s)": [1.89], "C24–Cu(s)": [2.07], "O29–Al(s)": [1.84]}, "own_bonds_Å": {"Al1–C2": 1.98, "C2–C5": 1.54, "Al1–C9": 1.98, "C9–C12": 1.54, "C16–C20": 1.49, "Al1–O21": 1.93, "C20–O21": 1.42, "C20–C22": 1.35, "C22–C24": 1.47, "C24–C25": 1.52, "Al1–O29": 1.87, "C24–O29": 1.5}, "bader_charge_e": -1.39, "bader_charges_e": {"Al1": 2.36, "C2": -0.66, "C5": 0.02, "C9": -0.65, "C12": 0.03, "C16": 0.03, "C20": 0.35, "O21": -1.44, "C22": -0.06, "C24": 0.17, "C25": 0.04, "O29": -1.41}, "work_function_eV": {"clean": 4.58, "with_it": 4.37}, "d_band_centre_of_the_bonded_atoms_when_clean_eV": -3.3, "largest_move_of_a_slab_atom_Å": 0.63, "wavenumbers_cm-1": "32 52 54 79 87 89 103 124 131 152 161 185 188 199 205 213 227 241 255 273 321 334 352 387 399 472 508 551 560 569 588 625 639 708 723 834 843 891 902 925 928 934 965 974 997 1005 1012 1039 1139 1168 1173 1182 1205 1217 1277 1352 1357 1358 1360 1367 1402 1405 1417 1420 1434 1440 1448 1452 1459 1600 2886 2890 2902 2903 2911 2917 2919 2943 2951 2963 2967 2975 2982 2983 3004 3023 3052", "poses_and_their_eV_above_it_on_the_structures_mesh": [["O to 1 Al (×2); C to 1 Cu", 0.0], ["C to 1 Al; O to 1 Al (×2); C to 1 Cu", 0.01], ["C to 1 Cu; O to 1 Al; C to 1 Al", 0.31]], "structure_Å": "Al1 0.00 0.00 2.75; C2 -0.57 1.88 2.54; H3 -1.62 1.95 2.91; H4 -0.61 2.26 1.51; C5 0.33 2.81 3.37; H6 1.37 2.82 2.98; H7 -0.02 3.86 3.35; H8 0.38 2.51 4.43; C9 0.10 -0.55 4.65; H10 0.95 0.00 5.11; H11 0.34 -1.61 4.78; C12 -1.19 -0.21 5.43; H13 -2.06 -0.75 5.03; H14 -1.43 0.86 5.38; H15 -1.11 -0.47 6.50; C16 -1.40 -3.49 2.87; H17 -2.30 -3.66 2.25; H18 -0.95 -4.47 3.09; H19 -1.74 -3.04 3.82; C20 -0.43 -2.58 2.20; O21 -0.99 -1.35 1.79; C22 0.92 -2.74 2.18; H23 1.28 -3.70 2.57; C24 1.98 -1.82 1.76; C25 3.23 -1.93 2.63; H26 3.60 -2.97 2.64; H27 3.01 -1.63 3.66; H28 4.04 -1.29 2.25; O29 1.55 -0.39 1.79; Al(s) -1.84 -1.26 0.11; Cu(s) 2.33 -2.39 -0.21; Al(s) 2.05 0.16 0.11"}, "run_times": ["a search for a fragment's poses with the learned potential PET-MAD (125 atoms): 1,610 s on 16 vCPUs (Intel Xeon).", "relaxations with a learned potential, and not DFT (125 atoms): 38 s on one shared H100.", "rev-vdW-DF2 relaxation of a slab, 5 runs (96 to 125 atoms): 142 to 793 s each on 16 vCPUs (AMD EPYC, Intel Xeon).", "rev-vdW-DF2 single point on a slab, with a search for lower electronic states, 4 runs (96 to 125 atoms): 40 to 287 s each on 16 vCPUs (Intel Xeon).", "r²SCAN+rVV10 single point on a slab, with a search for lower electronic states, 2 runs (96 to 125 atoms): 136 to 266 s each on 16 vCPUs (Intel Xeon).", "optB88-vdW single point on a slab, with a search for lower electronic states, 2 runs (96 to 125 atoms): 31 to 88 s each on 16 vCPUs (AMD EPYC).", "RPBE single point on a slab, with a search for lower electronic states, 2 runs (96 to 125 atoms): 27 to 56 s each on 16 vCPUs (AMD EPYC, Intel Xeon).", "rev-vdW-DF2 force constants of an adsorbate by finite differences in the DFT code, 5 runs (125 atoms): 840 to 2,848 s each on 16 vCPUs (AMD EPYC, Intel Xeon)."]}